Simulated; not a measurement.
{"formula": "CeMgAg", "space_group": "P-62m", "property": "plasma frequency and Fermi velocity", "method": {"name": "r²SCAN", "program": "The DFT code and BoltzTraP2 26.3.1", "known_error": "In our tests on 28 metals, its plasma frequencies missed the measured ones by 13% in the median and were mostly too high, most of all in the magnets Fe and FeSn, at 1.7 and 2.6 times the measured."}, "notes": ["BoltzTraP2 interpolated the bands from 228 irreducible k-points. The sums over the Fermi surface are at 300 K, without spin–orbit coupling. The plasma frequency is Drude's, unscreened. All electrons are taken to have one mean free path λ, which isn't calculated. Correlations that make electrons heavier are left out.", "These are the figures of the magnetic order that is given, and can change much with that order.", "Where Ce's 4f states lie at the Fermi level, their correlation can make the real velocity and plasma frequency far lower.", "The remaining notes are on the crystal's structure and ground state.", "r²SCAN leaves the 4f electron of trivalent Ce at the Fermi level, which can make an insulator a metal. A partly filled 4f shell has several states in r²SCAN, and a calculation can end in one that is up to 0.1 eV per atom above the lowest.", "r²SCAN can give a metal moments that are too large, or that the real one lacks, and can choose the wrong order."], "structure": {"cell": {"a": 7.886, "c": 4.277}, "sites": [["Ce", "3f", 0.4171, 0, 0], ["Mg", "3g", 0.7624, 0, 0.5], ["Ag", "1a", 0, 0, 0], ["Ag", "2d", "1/3", "2/3", 0.5]], "relaxed_in": "r²SCAN", "starting_structure": "a calculated one from the Materials Project"}, "values": {"plasma_frequency_eV": 2.97, "rms_fermi_velocity_1e5_m_per_s": 3.19, "resistivity_times_mean_free_path_1e-16_ohm_m2": 19.5, "lowest_plasma_frequency_eV": 2.38, "highest_plasma_frequency_eV": 3.89, "resistivity_times_mean_free_path_along_best_axis_1e-16_ohm_m2": 11.3, "resistivity_times_mean_free_path_along_worst_axis_1e-16_ohm_m2": 30.7, "spin_polarisation_of_current_percent": -23}, "ground_state": {"method": "r²SCAN", "program": "dft", "energy_above_hull_meV_per_atom": 0, "magnetic_order": "ferromagnetic"}, "notes_on_the_results": {"notes": ["The plasma frequency is 2.38 eV in the ab plane and 3.89 along c, with a root mean square of 2.97.", "The resistivity times λ is 30.7 × 10⁻¹⁶ Ω m² in the ab plane and 11.3 along c, with a harmonic mean of 19.5.", "The mean plasma frequency is 1.84 eV for the majority spin and 2.33 eV for the minority spin, which add in squares. In these sums the two spins have 0.53 and 0.32 states per eV and atom, with root-mean-square velocities of 2.51 and 4.08 × 10⁵ m/s. With one relaxation time, the current's spin polarisation is 23%, in favour of the minority spin."]}, "run_times": {"this_property": ["r²SCAN single point with band energies, 5 runs (9 atoms, 576 k-points, spin-polarised): from 74 s (bands at 42 k-points) to 2.3 min (bands at 320 k-points) on 16 vCPUs (AMD EPYC), summing to 8.7 min.", "BoltzTraP2, band interpolation and Boltzmann transport, 3 runs (9 atoms, 17 bands): from 4 s (42 irreducible k-points) to 6 s (228 irreducible k-points) on 4 vCPUs (Intel Xeon), summing to 15 s.", "Together these used 2.3 vCPU-hours."]}}